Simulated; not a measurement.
{"formula": "Mg2SnO4", "space_group": "Imma", "property": "vacancy", "of": {"defect": "O vacancy", "site": ["O", "8h", 0, 0.0181, 0.2357], "charge": 0}, "method": {"name": "r²SCAN supercell, relaxed in a fixed cell", "program": "dft", "known_error": "In 25 pure metals the vacancy's energy was 0.3 eV from the measured one on average and up to 1.1 eV off, and O's in twelve oxides 0.8 eV and up to 1.9; no alloy or metallic compound was checked, and of magnetic compounds only two oxides, whose O vacancies were 0.3 and 0.9 eV too high."}, "notes": ["It is in a supercell of 84 atoms that repeats every 10.5 Å.", "In the compound the chemical potential of O is at most its element's, and wherever it is lower, the vacancy costs less by as much.", "Only the neutral defect was calculated, though in a crystal with a gap a charged one may cost less.", "An element's sites are numbered in the order in which the structure lists them.", "The values leave out spin–orbit coupling.", "The remaining notes are on the crystal's structure and ground state.", "The gap in r²SCAN is typically 20 to 30% too narrow, by our tests."], "caution": "The crystal's structure or ground state is in some doubt; see the notes after the results.", "values": {"formation_energy_with_its_atom_put_in_its_element_eV": 5.08, "the_same_with_no_atom_moved_eV": 5.74, "element_as": "O₂ molecules", "change_of_net_moment_muB": 0.0}, "structure": {"cell": {"a": 6.046, "b": 6.216, "c": 8.596}, "sites": [["Mg", "4c", 0.25, 0.25, 0.25], ["Mg", "4e", 0, 0.25, 0.6371], ["Sn", "4a", 0, 0, 0], ["O", "8h", 0, 0.0181, 0.2357], ["O", "8i", 0.2334, 0.25, 0.0037]], "relaxed_in": "r²SCAN", "starting_structure": "a calculated one from the Materials Project"}, "ground_state": {"method": "r²SCAN", "program": "dft", "energy_above_hull_meV_per_atom": 10, "magnetic_order": "none"}, "notes_on_the_results": {"notes": ["Of the sites that DFT relaxed, the cheapest is O1.", "Relaxing moves the nearest atoms: 3 Mg by 0.17 Å outwards; 1 Sn by 0.26 Å inwards.", "The crystal's gap in r²SCAN is 3.46 eV, and the vacancy leaves 2.0 electrons in it, about 1.7 eV above the valence band.", "A learned potential (PET-OMat) gave DFT its first guesses, and found no other low minimum by pushing the atoms around this vacancy. Also relaxed: O2, 0.14 eV higher (its largest move is Mg's 0.16 Å and its highest filled level lies about 1.6 eV above the valence band).", "The remaining notes are on the crystal's structure and ground state.", "The crystal lies 10 meV per atom above another structure of this formula, one from Alexandria in space group P4_122."]}, "run_times": {"this_property": ["The learned potential PET-OMat, relaxations of a supercell with a vacancy (83 atoms, 2 defect positions): 39 s on 16 vCPUs (Intel Xeon).", "r²SCAN relaxation in a fixed cell, 3 runs (6 k-points): from 13 s (83 atoms, 5 steps) to 28 s (83 atoms, 6 steps) on 16 vCPUs (AMD EPYC), summing to 64 s.", "r²SCAN single point, 8 runs (83 atoms): from 19 s (6 k-points) to 61 s (3×3×3 k-mesh) on 16 vCPUs (AMD EPYC), summing to 4.0 min.", "r²SCAN single point, 2 runs (14 atoms): 6 s (36 k-points) and 14 s (162 k-points) on 4 vCPUs (AMD EPYC).", "Together these used 94 vCPU-minutes.", "Its runs, timed or not, include those on the perfect crystal, but not any shared ones behind its element's energy."]}}